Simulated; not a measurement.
{"formula": "Rb4CaMn3F12", "space_group": "Im-3m", "property": "band gap", "method": {"name": "HSE06, without phonons or spin–orbit coupling", "program": "dft"}, "notes": ["Excitations within a partly filled d shell can absorb light far below this gap.", "The remaining notes are on the crystal's structure and ground state.", "r²SCAN+U can choose the wrong magnetic order, or give one to a crystal that really has none."], "values": {"band_gap_eV": 5.35, "gap_type": null, "least_direct_gap_eV": null, "sizes_of_the_largest_moments_within_atomic_spheres_μB": {"Mn": 4.24}}, "structure": {"cell": {"a": 8.587}, "sites": [["Rb", "8c", 0.25, 0.25, 0.25], ["Ca", "2a", 0, 0, 0], ["Mn", "6b", 0, 0.5, 0.5], ["F", "12d", 0.25, 0, 0.5], ["F", "12e", 0.2574, 0, 0]], "relaxed_in": "r²SCAN+U (U = 1.7 eV on Mn)", "starting_structure": "a calculated one from the Alexandria database"}, "ground_state": {"method": "r²SCAN+U", "program": "dft", "energy_above_hull_meV_per_atom": 2, "band_gap_eV": 4.32, "magnetic_order": "antiferromagnetic"}, "notes_on_the_results": {"notes": ["Whether the gap is direct is left open, since the calculated cell, of 40 atoms, is nearly 8 copies of a smaller one, whose bands it folds together."], "on_the_method": {"known_error": "We have no test on such salts of divalent manganese, and in our tests on ten ionic halides without moments, to which it gave 4 to 6 eV, HSE06 was 1.1 to 2.6 eV narrower than the measured band gap."}}, "run_times": {"this_property": ["HSE06 single point with band energies (40 atoms, 3×3×3 k-mesh, bands at 3 k-points, spin-polarised): 84 s on 32 vCPUs (Intel Xeon)."]}}